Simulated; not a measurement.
{"formula": "Ta5Ir4Au", "space_group": "P4/mmm", "property": "relaxed structure and formation energy", "method": {"name": "r²SCAN", "program": "our DFT code", "known_error": "On alloys and other crystals with few anions or none in our tests, it missed measured formation enthalpies by 0.05 eV per atom and volumes by 1.5% on average. Its competing phases and elements may have used any of our builds. Put on one zero, their energies agreed within 0.13 meV per atom in nine of ten, but about one magnetic run in fifty ended in another state."}, "notes": ["A learned potential took the relaxation's first steps, and DFT finished it. No distortion of lower symmetry was looked for, except any that an order of spins or orbitals brings, so the crystal may be unstable against one.", "The values with spin–orbit coupling rest on a further run, with no atom moved. All the others leave it out. In our tests on six compounds, our DFT code and VASP differed by 0.01 eV per atom on average in the coupling's effect on the formation energy.", "The hull is built from a list of measured and predicted phases of these elements, in the same method. Most of those were relaxed by a learned potential and then loosely by DFT, which in a few left the potential's cell as it was.", "In our tests the cohesive energies of 22 transition metals missed by 0.4 eV per atom on average, and a compound carries its elements' errors in proportion.", "The states at the Fermi level are averaged over about 0.1 eV.", "A label such as Ta1 counts that element's sites, in the structure's order.", "The formation energy is relative to bcc Ta, fcc Ir and fcc Au.", "Our list of phases has no other structure of this formula, so none was compared."], "values": {"formation_energy_eV_per_atom": -0.531, "energy_above_hull_meV_per_atom": 34, "cohesive_energy_eV_per_atom": 7.7, "band_gap_eV": 0.0, "states_at_fermi_level_per_eV_per_atom": 0.72, "unenhanced_sommerfeld_coefficient_mJ_per_K2_per_mol_of_atoms": 1.7, "density_g_per_cm3": 19.27, "volume_Å3_per_atom": 16.12, "magnetic_order": "none", "formation_energy_with_spin_orbit_eV_per_atom": -0.542, "band_gap_with_spin_orbit_eV": 0.0, "states_at_fermi_level_with_spin_orbit_per_eV_per_atom": 0.74, "dimensions_of_bonding": 3, "is_polar": false, "nearest_neighbours_Å": {"Ta–Ir": 2.77, "Au–Au": 2.86}, "neighbours": {"Ta1": "8 Ir at 2.79 Å and 4 Ta at 2.86 Å [cuboctahedron]", "Ta2": "8 Ir at 2.80 Å and 4 Ta at 2.86 Å [cuboctahedron]", "Ta3": "4 Ir at 2.77 Å, 4 Ta at 2.86 Å and 4 Au at 2.95 Å [cuboctahedron]", "Ir1": "8 Ta (4 at 2.79 and 4 at 2.80 Å) and 4 Ir at 2.86 Å [cuboctahedron]", "Ir2": "8 Ta (4 at 2.77 and 4 at 2.80 Å) and 4 Ir at 2.86 Å [cuboctahedron]", "Au": "4 Au at 2.86 Å and 8 Ta at 2.95 Å [cuboctahedron]"}, "lowest_mixture_of_other_formulas": [{"formula": "TaIr", "space_group": "Cmcm", "share_of_atoms": 0.7, "formation_energy_eV_per_atom": -0.652, "structure_is_by_analogy": true}, {"formula": "Ta3Ir", "space_group": "Pm-3n", "share_of_atoms": 0.2, "formation_energy_eV_per_atom": -0.542, "structure_is_by_analogy": true}, {"formula": "Au", "share_of_atoms": 0.1}], "energy_above_that_mixture_meV_per_atom": 34}, "structure": {"cell": {"a": 2.863, "c": 19.676}, "sites": [["Ta", "1a", 0, 0, 0], ["Ta", "2g", 0, 0, 0.196], ["Ta", "2g", 0, 0, 0.391], ["Ir", "2h", 0.5, 0.5, 0.0974], ["Ir", "2h", 0.5, 0.5, 0.2945], ["Au", "1d", 0.5, 0.5, 0.5]], "relaxed_in": "r²SCAN", "before_relaxation": {"source": "a calculated one from the Alexandria database", "space_group": "P4/mmm", "cell": {"a": 2.882, "c": 19.806}, "sites": [["Ta", "1a", 0, 0, 0], ["Ta", "2g", 0, 0, 0.196], ["Ta", "2g", 0, 0, 0.3904], ["Ir", "2h", 0.5, 0.5, 0.0975], ["Ir", "2h", 0.5, 0.5, 0.2944], ["Au", "1d", 0.5, 0.5, 0.5]]}}, "notes_on_the_results": {"notes": ["The TaIr in the mixture lies 11 meV per atom below a measured form, which is in space group Pmma (COD 1523600).", "No lower state came from starting with parallel or opposed spins."]}, "run_times": {"relaxation_and_ground_state": ["The learned potential PET-MAD, first guess at the structure, which DFT may not use (10 atoms): 13 s on 4 vCPUs (AMD EPYC).", "Our DFT code, r²SCAN single point, 12 runs: from 12 s (10 atoms, 196 k-points, light settings) to 36 s (20 atoms, 98 k-points, spin-polarised, light settings) on 4 vCPUs (AMD EPYC), summing to 4.0 min.", "Our DFT code, r²SCAN single point (20 atoms, 121 k-points, spin-polarised, light settings): 11 s on 16 vCPUs (AMD EPYC).", "Our DFT code, r²SCAN relaxation (10 atoms, 242 k-points, 5 steps): 22 s on 4 vCPUs (AMD EPYC).", "Our DFT code, r²SCAN relaxation (10 atoms, 576 k-points, 4 steps): 15 s on 16 vCPUs (AMD EPYC).", "Our DFT code, r²SCAN single point with band energies (10 atoms, 288 k-points, bands at 155 k-points): 9 s on 16 vCPUs (AMD EPYC).", "Our DFT code, r²SCAN single point with density of states (10 atoms, 98 k-points, 784-point k-mesh for the density of states): 19 s on 4 vCPUs (AMD EPYC).", "Our DFT code, r²SCAN+SOC single point with density of states (10 atoms, 98 k-points, 784-point k-mesh for the density of states): 13 s on 16 vCPUs (AMD EPYC).", "Together these used 32 vCPU-minutes."]}}